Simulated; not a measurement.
{"formula": "Sc3Cu2Au", "space_group": "P-3m1", "property": "plasma frequency and Fermi velocity", "method": {"name": "r²SCAN", "program": "The DFT code and BoltzTraP2 26.3.1", "known_error": "In our tests on 28 metals, its plasma frequencies missed the measured ones by 13% in the median and were mostly too high, most of all in the magnets Fe and FeSn, at 1.7 and 2.6 times the measured."}, "notes": ["BoltzTraP2 interpolated the bands from 846 irreducible k-points. The sums over the Fermi surface are at 300 K, without spin–orbit coupling. The plasma frequency is Drude's, unscreened. All electrons are taken to have one mean free path λ, which isn't calculated. Correlations that make electrons heavier are left out."], "structure": {"cell": {"a": 4.652, "c": 11.415}, "sites": [["Sc", "2c", 0, 0, 0.2436], ["Sc", "2d", "1/3", "2/3", 0.0786], ["Sc", "2d", "1/3", "2/3", 0.5841], ["Cu", "1a", 0, 0, 0], ["Cu", "1b", 0, 0, 0.5], ["Cu", "2d", "1/3", "2/3", 0.8379], ["Au", "2d", "1/3", "2/3", 0.3321]], "relaxed_in": "r²SCAN", "starting_structure": "a calculated one from the Alexandria database"}, "values": {"plasma_frequency_eV": 4.28, "rms_fermi_velocity_1e5_m_per_s": 4.56, "resistivity_times_mean_free_path_1e-16_ohm_m2": 12.8, "lowest_plasma_frequency_eV": 4.2, "highest_plasma_frequency_eV": 4.32, "resistivity_times_mean_free_path_along_best_axis_1e-16_ohm_m2": 12.7, "resistivity_times_mean_free_path_along_worst_axis_1e-16_ohm_m2": 13.1}, "ground_state": {"method": "r²SCAN", "program": "dft", "energy_above_hull_meV_per_atom": 12, "magnetic_order": "none"}, "notes_on_the_results": {"notes": ["The plasma frequency is 4.32 eV in the ab plane and 4.20 along c, with a root mean square of 4.28. On their own k-mesh, these sums have 0.60 states per eV and atom at the Fermi level.", "The resistivity times λ is 12.7 × 10⁻¹⁶ Ω m² in the ab plane and 13.1 along c, with a harmonic mean of 12.8."]}, "run_times": {"this_property": ["r²SCAN single point with band energies (12 atoms, 243 k-points, bands at 50 k-points): 34 s on 4 vCPUs (Intel Xeon).", "r²SCAN single point with band energies, 6 runs (12 atoms, 243 k-points): from 14 s (bands at 303 k-points) to 29 s (bands at 320 k-points) on 16 vCPUs, summing to 2.2 min.", "BoltzTraP2, band interpolation and Boltzmann transport, 4 runs (12 atoms, 9 bands): from 4 s (50 irreducible k-points) to 6 s (846 irreducible k-points) on 4 vCPUs (AMD EPYC), summing to 19 s.", "Together these used 38 vCPU-minutes."]}}